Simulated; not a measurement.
{"formula": "HfN", "space_group": "Fm-3m", "property": "sound speeds, the Debye temperature, and rough estimates of the thermal conductivity", "method": {"name": "Christoffel's equation for sound, starting from the crystal as relaxed in MS2", "program": "VASP 6.6.1", "run_in": "MS2", "by_quantity": ["Debye temperature, longitudinal speed of sound, transverse speed of sound: MS2, from the elastic constants"], "in_general": "The elastic constants, from strained cells in the ground state's own method, give the speeds and the Debye temperature. Cahill's model gives the conductivity of a glass, and Slack's formula a rough one for the crystal, with no scattering calculated and the anharmonicity guessed from Poisson's ratio. In our test on 51 measured crystals, with r²SCAN's elastic constants, Slack's was typically off by a factor of 2.6, either way. The ground state's own program gives the stresses. Our own scripts fit the elastic constants to them, and apply the published formulas."}, "values": {"longitudinal_sound_speed_of_a_polycrystal_in_km/s": 6.06, "shear_sound_speed_of_a_polycrystal_in_km/s": 3.42, "Debye_mean_of_the_sound_speeds_in_km/s": 3.74, "highest_sound_speed_in_any_direction_in_km/s": 6.8, "lowest_sound_speed_in_any_direction_in_km/s": 2.9, "acoustic_impedance_of_a_polycrystal_in_MRayl": 84.7, "Debye_temperature_from_the_elastic_constants_in_K": 494, "least_lattice_thermal_conductivity_at_300_K_by_Cahill's_model_in_W/(m_K)": 1.19, "lattice_thermal_conductivity_at_300_K_by_Slack's_formula_in_W/(m_K)": null}, "structure": {"cell": {"a": 4.505}, "sites": [["Hf", "4a", 0, 0, 0], ["N", "4b", 0.5, 0.5, 0.5]], "relaxed_in": "MS2", "starting_structure": "a measured one from the Crystallography Open Database"}, "notes_on_the_results": {"notes": ["Sound, from the elastic constants by VASP's MS2: in a polycrystal 6.06 km/s lengthwise and 3.42 in shear, from a bulk modulus of 296 GPa, a shear modulus of 163 GPa and a density of 13.98 g/cm³. Its acoustic impedance is 84.7 MRayl.", "The three waves' speeds in km/s are 6.80, 2.90 and 2.90 along a. Over all directions they range from 2.90 to 6.80.", "Debye temperature: 494 K, from a mean speed of 3.74 km/s, which is over the single crystal's directions and weights the slowest waves most.", "Cahill's model gives 1.19 W/(m K) at 300 K for the conductivity that its lattice would have as a glass, which is roughly the least that it could have.", "In MS2 it is a metal, whose electrons carry and scatter heat, so Slack's estimate is left out."]}, "run_times": {"this_calculation": ["The learned potential PET-OMat, finite-difference Hessian to precondition DFT's relaxation, 2 runs (2 atoms): 1 to 2 s each on 4 vCPUs (AMD EPYC).", "VASP, MS2 relaxation in a fixed cell for the elastic constants, 2 runs (2 atoms, 26×26×26 k-mesh, 1 step): 2.4 to 2.5 min each on 16 vCPUs.", "Together these used 79 vCPU-minutes."]}}